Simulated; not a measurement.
{"material": "amorphous In₅₅Ga₂₁Sn₁₄W₁₀ oxide", "nominal_atomic_percent": {"Ga": 7.72, "In": 20.22, "O": 63.24, "Sn": 5.15, "W": 3.68}, "how_its_cells_were_made": "The learned potential PET-MAD-S 1.6 cooled 6 melts of about 100 atoms (starting temperature 3100 to 3500 K) at 70 to 200 K/ps, with its pressure corrected to DFT's, to 45% of their starting temperature, and then to 300 K in a few ps. VASP, in r²SCAN+rVV10 without spin, then relaxed each glass's atoms and volume at 0 K. Springs kept the hot anions from pairing. So fast a quench leaves more disorder than a real glass has, and the composition may really crystallise or unmix.", "cell": "Number 2 of 6. One cell's values scatter about the glass's.", "atoms_in_the_cell": {"Ga": 8, "In": 20, "O": 61, "Sn": 5, "W": 3}, "structure": {"method": "A learned potential's quench, last relaxed in r²SCAN+rVV10 by our DFT code.", "cubic_cell_side_angstrom": 10.752, "positions_angstrom": {"Ga": [[2.84, 5.54, 6.74], [2.29, 1.55, 6.92], [7.19, 9.58, 1.44], [8.12, 6.83, 2.04], [4.6, 7.75, 8.16], [8.54, 1.98, 2.13], [6.5, 6.86, 10.36], [0.01, 6.35, 7.96]], "In": [[7.93, 2.1, 6.89], [3.28, 1.51, 2.35], [7.48, 5.66, 7.47], [5.78, 1.09, 3.7], [9.63, 8.12, 10.29], [10.69, 3.45, 7.25], [8.63, 4.24, 10.07], [1.59, 8.76, 7.59], [10.23, 7.2, 4.87], [6.34, 7.3, 5.07], [2.06, 7.72, 0.35], [5.61, 4.1, 2.21], [5.16, 0.57, 7.42], [7.61, 9.25, 7.97], [4.66, 4.61, 9.41], [9.22, 0.88, 9.96], [8.08, 4.49, 4.41], [5.04, 7.35, 2.22], [4.91, 3.79, 5.52], [10.55, 5.03, 1.84]], "O": [[3.34, 5.12, 5.04], [1.46, 6.14, 1.54], [9.29, 1.11, 3.91], [8.37, 6.3, 5.68], [6.89, 7.74, 3.16], [5.28, 3.37, 0.19], [3.85, 10.59, 3.73], [0.91, 1.23, 10.31], [1.21, 1.55, 2.84], [0.61, 7.26, 9.4], [6.64, 5.87, 1.25], [8.67, 8.47, 1.34], [7.81, 7.5, 9.14], [9.58, 9.12, 4.29], [2.64, 2.83, 0.81], [0.98, 2.16, 5.85], [7.28, 10.72, 10.73], [4.04, 5.49, 2.18], [7.1, 2.75, 3.06], [4.76, 6.71, 9.7], [6.89, 3.83, 6.39], [2.42, 9.39, 5.72], [6.12, 5.15, 4.15], [3.02, 7.24, 7.38], [2.89, 8.85, 9.5], [2.51, 4.71, 9.78], [4.35, 7.91, 4.32], [6.63, 0.89, 5.6], [1.55, 7.23, 4.35], [3.98, 1.78, 6.3], [9.46, 3.34, 5.52], [6.81, 5.01, 9.33], [7.98, 2.5, 0.3], [7.42, 9.08, 5.85], [5.25, 1.0, 1.61], [4.12, 4.4, 7.44], [7.27, 10.41, 3.2], [9.3, 2.47, 8.52], [1.26, 9.65, 3.28], [9.18, 5.96, 0.5], [1.04, 5.21, 6.94], [9.57, 0.63, 1.3], [10.6, 7.83, 6.85], [1.03, 4.34, 3.56], [1.71, 2.72, 8.34], [4.44, 2.78, 3.61], [3.11, 8.15, 2.16], [5.94, 8.42, 0.65], [9.33, 9.82, 8.96], [9.57, 3.4, 2.68], [0.01, 3.81, 10.72], [9.3, 6.06, 3.27], [6.73, 1.4, 8.53], [4.25, 1.05, 9.43], [0.52, 9.19, 0.42], [9.05, 0.32, 6.37], [5.81, 6.84, 7.0], [5.49, 9.39, 8.03], [2.62, 10.7, 1.11], [9.45, 5.1, 8.23], [2.02, 0.04, 7.93]], "Sn": [[0.08, 2.59, 4.11], [0.65, 10.7, 1.69], [2.58, 0.04, 9.89], [5.99, 1.51, 10.54], [2.44, 5.75, 3.34]], "W": [[8.44, 10.37, 4.81], [2.84, 9.06, 4.02], [1.61, 3.2, 10.18]]}}, "density": {"method": "The volume that VASP's r²SCAN+rVV10 gave after the learned potential's quench.", "known_error": "It was 4% from the measured density (root mean square) in 45 oxide glasses and dense films.", "g_per_cm3": 6.65}, "thermal_conductivity": {"method": "Calculated by the harmonic theory of Allen and Feldman, in r²SCAN+rVV10 without spin, by our plane-wave PAW DFT code. That relaxed the cell's atoms again at its volume, to 0.003 eV/Å, and found its force constants by perturbation theory, at 500 eV and Γ. They were interpolated to 4×4×4 wavevectors, with the long-ranged forces of the Born charges. A mode's diffusivity sums its couplings to the others by the heat flux, and we gave that sum's delta function a Gaussian's standard deviation of 1.1 meV, which is four spacings of the lower half of the modes. The modes have Bose–Einstein statistics, and the structure is frozen at every temperature. Anharmonicity, the long free paths of sound waves, any electrons' heat and a film's interfaces are left out.", "known_error": "It usually reads low, and it failed its check on films. For about 55 bulk oxide glasses at room temperature, it gave a median 0.8 of the measured value, and 0.65 to 1.1 for eight in ten. About a quarter of those were measured as diffusivities, which we multiplied by our own heat capacities. For 19 oxide and nitride films the median was 0.8 too, but that range was 0.5 to 1.6, and it predicted the changes between one laboratory's films no better than assuming none. In–Zn and In–Ga–Zn oxides read 0.45 to 0.75, and no oxide of Hf or Zr could be checked. Other temperatures are nearly unchecked, and the cold values can be much lower still, as Si₃N₄'s was at 100 K.", "at_300_k_w_per_m_k": 0.765, "along_x_y_and_z_at_300_k_w_per_m_k": [0.775, 0.702, 0.819], "by_temperature_w_per_m_k": {"100 K": 0.436, "150 K": 0.57, "200 K": 0.66, "250 K": 0.722, "300 K": 0.765, "400 K": 0.819, "500 K": 0.848, "600 K": 0.865}}, "dielectric_response": {"method": "Perturbation theory in r²SCAN+rVV10 by our DFT code, on a shifted 2×2×2 mesh, with the ions' part from the harmonic modes at Γ. One soft mode can dominate that part in a cell.", "known_error": "These weren't themselves checked against measurements. In 356 oxide cells both constants were a median 2% above those of a method in VASP, whose static constant erred by about 25% against measured oxides. That one was 1.6 to 1.8 times too high for five of nine films with much La or Zr, and only 0.4 to 0.6 of the four highest measured constants, those of Nb₂O₅, SrTa₂O₆, LaLuO₃ and a bismuth borate.", "electronic_dielectric_constant": 4.27, "static_dielectric_constant": 20.1, "mean_born_charges_e": {"Ga": 3.04, "In": 3.37, "O": -2.13, "Sn": 4.12, "W": 5.99}}, "notes_on_the_results": {"remarks": ["1 of the 6 melts showed Bragg peaks at first, and ended amorphous only when cooled again, faster."]}, "run_times": ["r²SCAN+rVV10 relaxation, perturbation theory with a field and Allen–Feldman sums in our DFT code (97 atoms): 608 s on 16 vCPUs (AMD EPYC)."]}